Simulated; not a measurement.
{"material": "amorphous SiO₂/largely crystalline HfO₂ with an oxide layer of 50% Eu and 50% Lu, at 10.9×10¹⁴ cations/cm²", "family": "thinner and thicker dipole layers between amorphous silica and largely crystalline hafnia", "design": {"dopant": "Eu", "codopant": "Lu", "share": 50, "cations": 12}, "added_cations_1e14_per_cm2": {"Eu": 5.44, "Lu": 5.44}, "method": "Learned potentials made this structure. NEP89 quenched the two films, and PET-MAD relaxed them, and then, with every mass set to 25 u, melted the middle of the stack at 5000 K, held it at 3200 K for 4.5 ps, cooled it to 1400 K in 9 ps and then to 100 K, and relaxed it. r²SCAN in VASP at 420 eV (PAW, Γ point, dipole correction) then relaxed it for up to 12 steps, towards 0.12 eV/Å. Atoms tagged 0 stayed where the potentials put them, and those tagged 2 moved as one body. A threshold shift is the vacuum step of a blank, which is the same stack with a layer of HfO₂, less this stack's. The learned potential is poor for open 4f shells, so it melted Y in place of Eu, and only the DFT relaxation tells the two apart. There Eu is trivalent, with its 4f electrons held in the core, so their levels are left out of the gap. Our DFT code has no PAW file of Eu, Gd or Yb with 4f in the core, so VASP calculated these cells. The undoped ones are our DFT code's. The blank's layer has as many cations as this one. What HSE06 adds to the blank is taken from a blank with eight. No cell was tested for whether bonds still join the silica to the hafnia.", "check_against_measurements": "At this dose the method failed its check. With La, Al and Y, mean shifts from the blank were 0.37 V off, where predicting no shift gives 0.29, though the three came out in the measured order. From the stack with no layer, which wasn't the check's zero, they were 0.20 V off. The measured values were interpolated or scaled from other doses, and the other elements and quantities are unchecked at this one. No measured shift was compared for Eu. No measured shift was compared for Lu.", "limits": "There is no silicon channel, gate metal or fixed charge, and the layer was put at the interface by hand. The potentials have no explicit long-range electrostatics. PET-MAD's energies favour large dipoles more than r²SCAN's do, so it probably exaggerates differences between layers. The slab's free faces can set its gap. The melt's height is fixed by an assumed volume for each oxide, which the added thickness mostly repeats.", "note": "This is one small glass. Its step scatters from glass to glass by 0.6 to 1.2 V, depending on the layer, so only the mean of many is a prediction. A state's shares are of its weight inside VASP's PAW spheres, and another division would give other shares.", "zero_of_the_shifts": "The blank only adds HfO₂ to HfO₂, which should shift nothing, yet its vacuum step lies 0.41 ± 0.05 V from that of the stack with no layer, for an unknown cause. So the zero of these shifts is unsure by about that much, and those from the blank were mostly more negative than the measured ones.", "threshold_shift_of_all_cells_V": {"mean": -0.545, "standard_error": 0.083, "cells": 128, "mean_from_the_stack_with_no_layer": -0.135}, "r2SCAN": {"vacuum_step_hafnia_less_silica_eV": -0.936, "slab_gap_eV": 4.339, "highest_filled_state_shares": {"O": 0.9, "Si": 0.0, "Hf": 0.08, "Eu": 0.01, "Lu": 0.01}, "lowest_empty_state_shares": {"O": 0.2, "Si": 0.03, "Hf": 0.47, "Eu": 0.22, "Lu": 0.08}, "threshold_shift_V": -0.995, "largest_force_left_eV_per_angstrom": 0.53, "dopants": {"Eu": {"effective_coordination_number": 5.44, "oxygen_bond_angstrom": 2.321, "share_of_its_oxygens_on_Si": 0.32, "share_of_its_oxygens_on_Hf": 0.64}, "Lu": {"effective_coordination_number": 5.13, "oxygen_bond_angstrom": 2.182, "share_of_its_oxygens_on_Si": 0.52, "share_of_its_oxygens_on_Hf": 0.41}}, "Si_O_Si_bridges": 39, "oxygens_on_one_Si": 17, "O_O_bonds": 0}, "structure_from_the_learned_potentials": {"cell_angstrom": [10.5, 10.5, 30.0], "elements": "O O O Si O Si O Si O O O Si Si O Si O Si O O Si O O O Si Si O O O Si Si O Si O Si O Si O Si O Si O O Si O Si O O O O Si O O O O O O O O O O Si O Si O Si O O O O O Si O O O O O Hf O Hf Hf Hf Hf O O O O Hf O O Hf O O Hf O O Hf O O Hf O O O Hf O O O O Hf O Hf Hf O O O Hf O Hf O Hf O Hf O O Hf O O O O O O O O O O Hf Hf O Hf O Hf O O Hf O O O O Eu Lu Eu O Eu O O Lu Lu O Eu O Lu O O Eu Lu O Lu O O O O Eu O O O", "tags": "000101100101110000010110110111000110101010011011010010101100001101010001111121112211212122222212221121112121221222111212111222212112112122122112111111111111111111111111111111", "positions_angstrom": [[5.747, 2.725, 7.566], [1.735, 3.892, 5.598], [0.318, 4.396, 7.744], [6.484, 2.802, 9.009], [6.294, 5.914, 7.426], [4.967, 2.68, 11.763], [2.076, 4.323, 9.891], [0.259, 4.372, 6.117], [9.318, 0.576, 5.336], [8.902, 4.452, 12.683], [5.131, 6.697, 5.331], [3.916, 6.347, 16.212], [0.738, 4.989, 9.207], [4.243, 5.152, 15.102], [8.843, 1.992, 5.996], [10.344, 5.91, 5.714], [7.461, 5.685, 8.528], [9.013, 8.357, 5.976], [1.593, 8.544, 7.7], [6.749, 8.06, 10.571], [6.5, 4.325, 5.376], [5.419, 8.717, 9.92], [1.231, 0.689, 11.627], [5.953, 2.95, 5.977], [1.46, 8.096, 9.247], [8.003, 8.471, 14.82], [3.918, 0.04, 8.563], [10.045, 4.755, 10.282], [10.174, 5.07, 11.906], [4.158, 8.914, 8.944], [9.634, 3.344, 5.506], [9.035, 6.769, 6.178], [1.346, 0.962, 8.368], [2.521, 4.377, 11.475], [5.104, 1.144, 12.141], [6.416, 5.857, 5.797], [0.467, 8.958, 10.165], [2.049, 9.017, 6.218], [7.206, 1.35, 9.233], [10.226, 0.905, 8.399], [7.193, 6.676, 9.801], [4.352, 7.884, 7.669], [3.193, 3.701, 6.326], [1.028, 6.566, 9.143], [9.062, 4.688, 16.039], [0.735, 9.336, 5.36], [2.935, 8.36, 9.844], [6.561, 7.598, 12.142], [9.304, 1.963, 7.565], [7.962, 0.495, 10.39], [8.743, 6.346, 7.751], [9.842, 10.011, 7.672], [3.3, 2.961, 11.922], [4.4, 3.028, 5.413], [10.146, 6.616, 12.28], [3.531, 5.275, 6.807], [5.431, 3.034, 10.221], [3.503, 5.552, 11.902], [7.236, 1.981, 5.661], [2.794, 10.474, 6.325], [9.833, 9.723, 6.072], [7.792, 6.409, 5.223], [0.148, 10.109, 11.25], [7.864, 1.231, 11.763], [3.943, 6.858, 6.433], [9.653, 0.649, 9.972], [7.516, 4.09, 8.846], [5.779, 3.667, 12.782], [2.828, 7.73, 5.62], [3.059, 2.506, 7.448], [2.815, 0.906, 7.678], [7.741, 9.377, 10.397], [2.666, 10.055, 17.564], [2.354, 0.544, 20.604], [3.638, 7.8, 15.504], [8.504, 2.38, 18.533], [0.521, 5.732, 24.347], [2.366, 5.781, 20.35], [9.297, 4.27, 18.941], [0.666, 1.774, 20.624], [2.272, 8.396, 23.242], [7.52, 5.733, 24.347], [0.3, 5.738, 18.657], [8.898, 0.43, 16.522], [7.521, 6.985, 22.763], [7.354, 7.648, 19.286], [9.27, 8.396, 23.245], [5.748, 2.64, 21.073], [7.518, 4.261, 22.959], [5.767, 3.145, 23.249], [0.519, 9.511, 22.959], [9.268, 4.585, 24.774], [7.521, 0.48, 24.353], [7.518, 1.734, 22.771], [4.071, 8.274, 19.19], [0.52, 0.48, 24.353], [5.775, 9.833, 24.774], [2.27, 4.583, 24.777], [2.716, 9.64, 15.527], [2.24, 3.016, 21.146], [7.523, 9.514, 22.956], [5.46, 5.62, 20.677], [7.347, 6.207, 20.715], [7.604, 0.027, 19.898], [5.765, 1.777, 24.726], [3.58, 2.933, 18.796], [2.268, 7.025, 24.715], [0.531, 6.827, 20.542], [5.77, 7.028, 24.717], [4.019, 5.732, 24.345], [6.893, 0.672, 16.373], [4.016, 4.259, 22.957], [9.268, 9.832, 24.777], [9.272, 1.775, 24.726], [2.391, 9.434, 19.424], [9.516, 8.305, 20.986], [5.94, 9.31, 19.432], [2.267, 1.773, 24.728], [9.212, 9.247, 19.25], [5.767, 4.587, 24.771], [3.938, 1.965, 20.561], [8.065, 3.644, 15.308], [0.805, 8.247, 19.005], [2.268, 3.142, 23.252], [0.52, 6.984, 22.762], [4.02, 6.985, 22.762], [2.272, 9.83, 24.772], [3.064, 10.342, 13.722], [9.272, 7.026, 24.719], [5.691, 8.276, 21.184], [2.248, 8.207, 21.154], [0.52, 1.732, 22.77], [7.497, 4.278, 19.89], [5.88, 2.362, 16.797], [9.268, 3.145, 23.251], [4.027, 6.91, 20.724], [4.017, 1.734, 22.77], [5.773, 8.396, 23.243], [9.352, 2.708, 21.092], [4.022, 0.48, 24.352], [4.024, 9.512, 22.959], [9.214, 8.23, 17.538], [7.578, 2.159, 20.316], [0.52, 4.26, 22.96], [9.606, 6.069, 15.383], [7.209, 0.708, 14.425], [4.873, 0.057, 15.688], [0.015, 1.691, 17.055], [5.18, 5.648, 13.187], [8.344, 2.488, 13.408], [6.782, 5.966, 14.684], [5.391, 10.199, 13.568], [6.534, 9.474, 17.487], [9.753, 9.605, 12.457], [8.394, 6.852, 13.484], [6.163, 4.44, 16.167], [9.377, 5.623, 20.674], [7.314, 7.491, 16.693], [0.82, 8.997, 15.49], [2.156, 4.544, 18.693], [10.256, 1.55, 14.178], [2.095, 1.404, 15.848], [0.498, 7.197, 16.879], [1.796, 1.598, 13.403], [8.099, 5.206, 17.325], [9.505, 9.963, 14.568], [4.726, 0.479, 19.356], [0.608, 3.015, 19.013], [10.238, 3.867, 16.778], [5.302, 6.277, 17.103], [3.883, 1.447, 17.227], [1.102, 4.252, 12.334], [0.038, 0.319, 19.266], [2.572, 5.969, 17.077]]}, "structure_after_r2SCAN": {"cell_angstrom": [10.5, 10.5, 30.0], "elements": "O O O Si O Si O Si O O O Si Si O Si O Si O O Si O O O Si Si O O O Si Si O Si O Si O Si O Si O Si O O Si O Si O O O O Si O O O O O O O O O O Si O Si O Si O O O O O Si O O O O O Hf O Hf Hf Hf Hf O O O O Hf O O Hf O O Hf O O Hf O O Hf O O O Hf O O O O Hf O Hf Hf O O O Hf O Hf O Hf O Hf O O Hf O O O O O O O O O O Hf Hf O Hf O Hf O O Hf O O O O Eu Lu Eu O Eu O O Lu Lu O Eu O Lu O O Eu Lu O Lu O O O O Eu O O O", "tags": "000101100101110000010110110111000110101010011011010010101100001101010001111121112211212122222212221121112121221222111212111222212112112122122112111111111111111111111111111111", "positions_angstrom": [[5.747, 2.725, 7.566], [1.735, 3.892, 5.598], [0.318, 4.396, 7.744], [6.483, 2.813, 9.001], [6.294, 5.914, 7.426], [4.959, 2.961, 11.78], [2.163, 4.491, 9.81], [0.259, 4.372, 6.117], [9.318, 0.576, 5.336], [8.973, 4.608, 12.551], [5.131, 6.697, 5.331], [4.23, 6.336, 16.142], [0.767, 5.033, 9.156], [4.497, 5.159, 15.004], [8.843, 1.992, 5.996], [10.344, 5.91, 5.714], [7.461, 5.685, 8.528], [9.013, 8.357, 5.976], [1.593, 8.544, 7.7], [6.779, 8.1, 10.476], [6.5, 4.325, 5.376], [5.462, 8.783, 9.841], [1.397, 0.767, 11.451], [5.953, 2.95, 5.977], [1.46, 8.119, 9.244], [8.152, 8.709, 14.492], [3.918, 0.04, 8.563], [10.058, 4.72, 10.178], [10.178, 5.272, 11.724], [4.155, 8.922, 8.93], [9.634, 3.344, 5.506], [9.035, 6.769, 6.178], [1.346, 0.962, 8.368], [2.566, 4.675, 11.4], [4.878, 1.506, 12.448], [6.416, 5.857, 5.797], [0.495, 9.056, 10.104], [2.049, 9.017, 6.218], [7.228, 1.367, 9.202], [10.226, 0.905, 8.399], [7.176, 6.674, 9.791], [4.352, 7.884, 7.669], [3.193, 3.701, 6.326], [0.948, 6.625, 9.124], [9.381, 4.82, 15.66], [0.735, 9.336, 5.36], [2.947, 8.346, 9.837], [6.578, 7.78, 12.066], [9.304, 1.963, 7.565], [7.956, 0.458, 10.326], [8.743, 6.346, 7.751], [9.842, 10.011, 7.672], [3.296, 3.252, 11.854], [4.4, 3.028, 5.413], [10.038, 6.843, 11.89], [3.531, 5.275, 6.807], [5.434, 3.027, 10.205], [3.583, 5.827, 11.799], [7.236, 1.981, 5.661], [2.794, 10.474, 6.325], [9.833, 9.723, 6.072], [7.792, 6.409, 5.223], [0.261, 10.218, 11.179], [7.629, 1.038, 11.753], [3.943, 6.858, 6.433], [9.648, 0.729, 9.986], [7.516, 4.09, 8.846], [5.806, 4.047, 12.613], [2.828, 7.73, 5.62], [3.059, 2.506, 7.448], [2.815, 0.906, 7.678], [7.819, 9.354, 10.241], [2.942, 10.341, 17.226], [2.705, 0.805, 20.209], [3.982, 7.774, 15.383], [8.733, 2.561, 18.141], [0.797, 5.983, 23.918], [2.629, 6.069, 20.105], [9.565, 4.414, 18.622], [0.963, 1.94, 20.23], [2.548, 8.647, 22.813], [7.796, 5.984, 23.918], [0.594, 5.819, 18.412], [9.337, 0.438, 16.444], [7.797, 7.236, 22.334], [7.658, 7.868, 18.932], [9.546, 8.647, 22.816], [6.038, 2.902, 20.706], [7.794, 4.512, 22.53], [6.043, 3.396, 22.82], [0.795, 9.762, 22.53], [9.545, 4.836, 24.345], [7.798, 0.731, 23.924], [7.794, 1.985, 22.342], [4.325, 8.604, 18.814], [0.796, 0.73, 23.924], [6.051, 10.084, 24.345], [2.546, 4.834, 24.347], [3.174, 9.642, 15.274], [2.502, 3.275, 20.693], [7.799, 9.765, 22.526], [5.701, 5.889, 20.256], [7.6, 6.406, 20.322], [7.949, 0.247, 19.503], [6.041, 2.028, 24.296], [3.891, 3.151, 18.424], [2.544, 7.276, 24.285], [0.771, 7.049, 20.168], [6.046, 7.279, 24.287], [4.295, 5.983, 23.916], [7.336, 0.875, 16.228], [4.293, 4.51, 22.527], [9.544, 10.082, 24.348], [9.548, 2.026, 24.296], [2.54, 9.688, 19.049], [9.816, 8.57, 20.545], [6.227, 9.565, 19.095], [2.543, 2.024, 24.298], [9.504, 9.442, 18.755], [6.043, 4.838, 24.342], [4.259, 2.198, 20.152], [8.397, 3.72, 14.995], [1.086, 8.371, 18.578], [2.544, 3.393, 22.822], [0.796, 7.235, 22.332], [4.296, 7.236, 22.332], [2.548, 10.081, 24.343], [3.448, 10.06, 13.421], [9.548, 7.277, 24.29], [5.966, 8.519, 20.792], [2.506, 8.5, 20.751], [0.796, 1.983, 22.34], [7.764, 4.475, 19.512], [6.293, 2.534, 16.502], [9.544, 3.396, 22.821], [4.284, 7.194, 20.303], [4.293, 1.984, 22.34], [6.049, 8.647, 22.813], [9.639, 2.925, 20.645], [4.298, 0.731, 23.923], [4.301, 9.763, 22.529], [9.525, 8.321, 17.101], [7.833, 2.35, 19.934], [0.796, 4.51, 22.53], [9.812, 6.228, 14.964], [7.738, 0.909, 14.325], [5.332, 0.148, 15.405], [0.506, 1.867, 16.546], [5.22, 5.96, 13.112], [8.913, 2.444, 13.176], [6.955, 6.147, 14.46], [6.024, 10.33, 13.286], [6.902, 9.662, 17.207], [9.83, 9.832, 12.391], [8.463, 7.028, 13.256], [6.515, 4.539, 15.878], [9.61, 5.852, 20.333], [7.522, 7.608, 16.414], [1.249, 9.051, 15.236], [2.426, 4.642, 18.627], [10.713, 1.513, 14.146], [2.612, 1.486, 15.292], [0.847, 7.176, 16.545], [2.522, 1.421, 13.102], [8.446, 5.32, 16.973], [9.888, 9.96, 14.537], [5.182, 0.794, 18.995], [0.884, 3.122, 18.601], [10.646, 4.095, 16.344], [5.635, 6.264, 16.973], [4.253, 1.684, 16.8], [1.148, 4.686, 12.213], [0.466, 0.389, 18.974], [2.906, 6.004, 17.012]]}, "run_times": ["melt and quench of 2 cells with the learned potential PET-MAD, 64 runs (174 atoms): 2,977 to 5,186 s each on 4 vCPUs (AMD EPYC, Intel Xeon).", "r²SCAN relaxation in VASP, 128 runs (174 atoms): 2,202 to 7,858 s each on 16 vCPUs (AMD EPYC, Intel Xeon).", "HSE06 single point in VASP, 4 runs (174 atoms): 1,638 to 2,605 s each on 16 vCPUs (AMD EPYC, Intel Xeon)."]}